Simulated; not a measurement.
{"title": "On ScF₃(100) at its fivefold site, Al(C₂H₅)₃ hands one C₂H₅ to one Sc atom, and leaves with one of the surface's halogen atoms", "sort": "barrier of a ligand exchange", "process": "A model of a step in thermal atomic layer etching. Materials and reagents are varied systematically, so this pair needn't be a known or workable etch.", "equation": "F* + Al(C₂H₅)₃ → C₂H₅* + AlF(C₂H₅)₂", "notation": "A star marks what is bound to the surface. Each gas is the one written molecule, though some would condense or form dimers, as those of Al and Ga do strongly.", "surface": "ScF₃(100) at its fivefold site. The reacting atom is one of the top Sc atoms, chosen for its low coordination. It starts with 5 F as neighbours, of which no F is terminal. Only paths that hand the ligand to that atom were searched.", "series": [{"series": "On fluorides and fluorinated surfaces, Al(C₂H₅)₃ hands one C₂H₅ to a metal atom, and leaves with one of the surface's halogen atoms", "what_changes": "the surface", "here": "ScF₃(100) at its fivefold site"}, {"series": "On ScF₃(100) at its fivefold site, AlL₃ hands one L to one Sc atom, and leaves with one of the surface's halogen atoms", "what_changes": "the ligand L", "here": "C₂H₅"}], "method": {"slab": "The slab was cut from the crystal, at r²SCAN+rVV10's lattice, as a stoichiometric and nonpolar one whose ending the learned potential PET-MAD chose. Both its sides were relaxed in r²SCAN+rVV10 before its lowest atoms were held. For this record DFT relaxed all but the 35 held atoms of the slab's 120 (Sc₃₀F₉₀), in a periodic cell of 12.72 by 12.72 Å at 90° (1.62 nm²) that is 30 Å high.", "dft": "Plane-wave PAW DFT, with a cutoff of 570 eV (around which the plane waves fade out), the Γ point alone, Gaussian smearing of 0.02 eV and a dipole correction. Each gas is one molecule in a box, at the same cutoff. Structures were converged on r²SCAN+rVV10's own forces, to 0.03 eV/Å unless a doubt says otherwise, by our optimiser, in which a learned potential only chooses the next point. Each energy is then a single point with a search for lower electronic states, magnetic ones included. The values in HSE06-D3(BJ), rev-vdW-DF2, RPBE and ωB97M-V are such single points on r²SCAN+rVV10's structures, and not those methods' own minima or saddles. RPBE has no dispersion term, so can put a state that dispersion binds, as it does a large adsorbed molecule, far too high.", "search": "Paths were searched with the potential PET-MAD (PET-MAD-S 1.6, learned from r²SCAN without spin), with D3(BJ) added. From 48 choices of reacting atoms it relaxed 279 poses with the bonds half made, tried to climb from 63 of them to saddles, and drove the bonds from 20 other starts, and found 37 paths, repeats included. The choices were of these sorts: Al goes to a bridging F of the same Sc atom; Al goes to a terminal F that isn't bonded to that Sc atom. 2 of the lowest paths were then tried in DFT. The record gives one that runs downhill from the gas if there is one, and otherwise the lowest, preferring those without side reactions. A lower path, or another reaction altogether, may exist. Any barrier between the gas and the path's start wasn't searched for in DFT. Where a path's products lie above its saddle, it was ranked mostly by their energy in the potential. The potential also searched for deeper bound states, from about 30 starts in which the ligand had already passed. In r²SCAN+rVV10, none had a rise to the products over 0.1 eV above the path's largest.", "warnings": "The optimiser's points go through the program's interface for dynamics, which can warn of a trajectory's energy whenever the search jumps to an unrelated structure. A real change of electronic state at a given structure shows against its single point, and is then listed as a doubt."}, "known_errors": ["This sort missed our check against the temperatures at which chlorosilanes begin to exchange Cl for F on fluoride powders, which tests only an order. Over 14 cases, the path's highest point over the free reagent in r²SCAN+rVV10 put 16 of 22 like pairs (73%) in the measured order, where the mark was 75% and chance gives 50%. No other reagent or sort of surface was tested. Si(CH₃)₄, which doesn't react, lay above SiCl₄ on 5 of the 5 fluorides that have both values, where the mark was 5 of 6. No single step's measured barrier was found.", "A search with twice the effort and another seed led DFT to a highest saddle or a product over 0.1 eV lower in 8 of 28 repeated cases (by up to 1.19 eV), and to another sort of outcome in 3. On bare oxides alone, it found a lower one in 4 of 7. A finer k-mesh changed 14 cases' energies by 0.003 eV on average (0.4% of their mean size), and by at most 0.01.", "Molecules and crystals passed our check of the changes between like cases, against measured or tabulated enthalpies, which include the vibrations that these energies lack. r²SCAN+rVV10's mean errors, with their shares of the enthalpies' mean size, were 0.17 eV (5%) for 19 sublimations of halides, 0.10 eV (9%) for 13 gaseous dimers and adducts, 0.31 eV (33%) for 9 gas reactions that each exchange two to four F for Cl (half of it from InF₃ alone) and 0.33 eV (35%) for 4 reactions that form gaseous acetylacetonates. In the first two groups its values mostly lie above the enthalpies. On r²SCAN+rVV10's structures the four shares were 4, 8, 50 and 52% in HSE06-D3(BJ); 11, 10, 39 and 46% in rev-vdW-DF2; 43, 42, 41 and 53% in RPBE; 4, 5, 35 and 24% in ωB97M-V.", "Energies are electronic ones, extrapolated to no smearing, with no zero-point, thermal or entropy terms and no spin–orbit coupling. They hold for this slab and coverage, and the slab's size wasn't varied for this case."], "doubts": ["Some of these results are doubtful; see the notes after them."], "reacting_bonds": {"site_and_mechanism": "Al goes to a bridging F of the same Sc atom", "bonds_to_form": ["C129–Sc23", "Al121–F98"], "bonds_to_break": ["Al121–C129"], "bonds_free_to_break_or_stay": ["F98–Sc23", "F98–Sc26"]}, "outcome": "No saddle was found on this path. The path rose to a shallow minimum 1.02 eV above its start. So as far as it was followed, the step needs only the rise to the products apart. The rest of the way to the gas wasn't calculated.", "values": [{"quantity": "rise with no saddle", "definition": "The energy of the products apart less that of the adsorbed complex. r²SCAN+rVV10 found no saddle on the way. The other methods didn't test for one.", "eV": {"r²SCAN+rVV10": 3.35, "HSE06-D3(BJ)": 3.31, "rev-vdW-DF2": 2.89, "RPBE": 1.78, "ωB97M-V": 3.33}, "agreement": "The slab's 4 methods with dispersion span 0.46 eV, or 14% of r²SCAN+rVV10's value."}, {"quantity": "adsorption energy", "definition": "The energy of the adsorbed complex less that of the reactants apart. It's negative where the gas binds. That state is a chemically bound adduct, with Al121–F112 formed. Only places near the reacting sites were searched.", "eV": {"r²SCAN+rVV10": -2.19, "HSE06-D3(BJ)": -2.09, "rev-vdW-DF2": -1.73, "RPBE": -0.36, "ωB97M-V": -2.13}, "agreement": "The slab's 4 methods with dispersion agree on the sign, and span 0.46 eV, or 21% of r²SCAN+rVV10's value. RPBE, without dispersion, has the same sign as r²SCAN+rVV10."}, {"quantity": "reaction energy", "definition": "The energy of the products apart less that of the reactants apart. It's negative where the step releases energy. The surface after was relaxed from this path's end, and may not be in its lowest form.", "eV": {"r²SCAN+rVV10": 1.15, "HSE06-D3(BJ)": 1.22, "rev-vdW-DF2": 1.15, "RPBE": 1.42, "ωB97M-V": 1.2}, "agreement": "The slab's 4 methods with dispersion agree on the sign, and span 0.07 eV, or 6% of r²SCAN+rVV10's value. RPBE, without dispersion, has the same sign as r²SCAN+rVV10."}, {"quantity": "reaction energy before anything leaves", "definition": "The energy of the path's end less that of the reactants apart.", "eV": {"r²SCAN+rVV10": -1.12, "HSE06-D3(BJ)": -0.95, "rev-vdW-DF2": -0.69, "RPBE": 0.86, "ωB97M-V": -1.06}, "agreement": "The slab's 4 methods with dispersion agree on the sign, and span 0.43 eV, or 38% of r²SCAN+rVV10's value. RPBE, without dispersion, has the opposite sign to r²SCAN+rVV10."}, {"quantity": "desorption energy of what leaves", "definition": "The energy of the products apart less that of the path's end. It includes the surface's relaxation afterwards, and no barrier to it was searched for.", "eV": {"r²SCAN+rVV10": 2.28, "HSE06-D3(BJ)": 2.17, "rev-vdW-DF2": 1.84, "RPBE": 0.56, "ωB97M-V": 2.26}, "agreement": "The slab's 4 methods with dispersion agree on the sign, and span 0.44 eV, or 19% of r²SCAN+rVV10's value. RPBE, without dispersion, has the same sign as r²SCAN+rVV10."}, {"quantity": "reaction energy once the surface has settled", "definition": "The same equation's energy, with the surface after in the lowest form that a separate search found for the ligand on that atom. It was relaxed by DFT, at a cutoff of 570 eV throughout, and no path to it was calculated. This record's doubts don't cover that form.", "eV": {"r²SCAN+rVV10": 0.39, "rev-vdW-DF2": 0.6, "HSE06-D3(BJ)": 0.72, "ωB97M-V": 0.47}}], "notes": ["DFT also converged a saddle of a proposed path, at -0.92 eV from the reactants apart, which isn't on the path that is given."], "states": {"about": "All of these are r²SCAN+rVV10's, unless a key names another method. An atom's number is its place in the cell, and a bonded neighbour is any atom within about 1.3 times the sum of the covalent radii, which at a saddle can be a mere contact. Energies count from the surface before the step, with any arriving gas far away. Stiff vibrations are the harmonic ones above 1300 cm⁻¹, of the atoms around the reacting bonds alone. A slab's gap and edges are those of the whole thin slab at its k-points, surface states and underside included, so they aren't the material's own. Where a molecule has no bound empty level, its LUMO is a state of its box. The dipole is the whole cell's, and is positive where its positive end is on top.", "in_order": [{"state": "the surface before the step", "is": "a minimum", "lengths_Å": {"F98–Sc23": 1.99, "F98–Sc26": 2.07}, "bonded_neighbours_Å": {"Sc23": "F70 1.92, F97 1.98, F98 1.99, F99 1.99, F92 1.99", "Sc26": "F113 1.83, F105 2.07, F98 2.07, F103 2.07, F104 2.07, F79 2.15", "F98": "Sc23 1.99, Sc26 2.07"}, "bader_charges_e": {"Sc23": 2.27, "Sc26": 2.25, "F98": -0.77}, "gap_eV": {"r²SCAN+rVV10": 5.96, "HSE06-D3(BJ)": 7.66}, "band_edges_from_the_vacuum_eV": {"r²SCAN+rVV10": {"highest_filled": -10.08, "lowest_empty": -4.12}, "HSE06-D3(BJ)": {"highest_filled": -11.18, "lowest_empty": -3.52}}, "dipole_e_Å": 0.01}, {"state": "the arriving gas", "is": "a molecule of AlC₆H₁₅", "lengths_Å": {"Al121–C129": 1.96}, "stiff_vibrations_per_cm": [1432, 2979, 3008], "bonded_neighbours_Å": {"Al121": "C136 1.96, C122 1.96, C129 1.96", "C129": "H132 1.10, H131 1.10, C130 1.53, Al121 1.96"}, "bader_charges_e": {"Al121": 2.32, "C129": -0.7}, "homo_lumo_gap_eV": {"r²SCAN+rVV10": 5.06, "HSE06-D3(BJ)": 5.73}}, {"state": "the adsorbed complex", "is": "a minimum off the path, the lowest that was found with the gas whole, which may lie at another site", "energy_eV": -2.19, "lengths_Å": {"Al121–C129": 1.96, "Al121–F112": 1.85, "C122–Sc23": 2.55}, "stiff_vibrations_per_cm": [1442, 2996, 3029], "bonded_neighbours_Å": {"Sc23": "F70 1.99, F97 2.00, F92 2.01, F98 2.02, F99 2.07, H124 2.25, C122 2.55", "F112": "Al121 1.85, Sc24 1.97", "Al121": "F112 1.85, C129 1.96, C136 1.99, C122 2.04", "C122": "H124 1.10, H125 1.10, C123 1.53, Al121 2.04, Sc23 2.55", "C129": "H132 1.10, H131 1.10, C130 1.54, Al121 1.96"}, "bader_charges_e": {"Sc23": 2.24, "F112": -0.84, "Al121": 2.41, "C122": -0.66, "C129": -0.67, "sum over the atoms from the gas": 0.18}, "gap_eV": {"r²SCAN+rVV10": 2.37, "HSE06-D3(BJ)": 3.61}, "dipole_e_Å": 0.35, "other_bonds_since_the_reactants": "Sc23–C122, Sc23–H124, Sc27–C137 and F112–Al121 formed"}, {"state": "the path's start", "is": "a minimum", "energy_eV": -2.14, "lengths_Å": {"C129–Sc23": 2.55, "Al121–F98": 3.78, "Al121–C129": 2.03, "F98–Sc23": 2.07, "F98–Sc26": 2.0}, "other_bonds_since_the_reactants": "Sc23–H132, Sc27–C123 and F113–Al121 formed"}, {"state": "the path's end", "is": "a minimum", "energy_eV": -1.12, "lengths_Å": {"C129–Sc23": 2.18, "Al121–F98": 1.91, "Al121–C129": 3.32, "F98–Sc23": 2.4, "F98–Sc26": 2.13}, "stiff_vibrations_per_cm": [1422, 2942, 3038], "bonded_neighbours_Å": {"Sc23": "F92 2.01, F97 2.03, F99 2.04, F70 2.19, F98 2.40, C129 2.18", "Sc26": "F104 1.98, F79 1.98, F103 2.01, F113 2.01, F105 2.01, F98 2.13", "F98": "Al121 1.91, Sc26 2.13, Sc23 2.40", "Al121": "F113 1.82, F98 1.91, C122 1.94, C136 1.96", "C129": "H132 1.10, H131 1.10, C130 1.53, Sc23 2.18"}, "bader_charges_e": {"Sc23": 2.13, "Sc26": 2.27, "F98": -0.87, "Al121": 2.43, "C129": -0.45}, "gap_eV": {"r²SCAN+rVV10": 1.92, "HSE06-D3(BJ)": 3.17}, "dipole_e_Å": 0.52, "other_bonds_since_the_reactants": "F113–Al121 formed"}, {"state": "the surface after the step", "is": "a minimum", "lengths_Å": {"C129–Sc23": 2.27}, "stiff_vibrations_per_cm": [1471, 2851, 2975], "bonded_neighbours_Å": {"Sc23": "F70 1.95, F97 2.01, F92 2.01, F99 2.02, H131 2.24, C129 2.27", "Sc26": "F113 1.84, F103 2.07, F105 2.07, F104 2.09, F79 2.13, H132 2.24, C129 2.59", "C129": "H132 1.10, H131 1.11, C130 1.54, Sc23 2.27, Sc26 2.59"}, "bader_charges_e": {"Sc23": 2.17, "Sc26": 2.21, "C129": -0.58}, "gap_eV": {"r²SCAN+rVV10": 3.38, "HSE06-D3(BJ)": 4.62}, "band_edges_from_the_vacuum_eV": {"r²SCAN+rVV10": {"highest_filled": -7.29, "lowest_empty": -3.91}, "HSE06-D3(BJ)": {"highest_filled": -7.92, "lowest_empty": -3.31}}, "dipole_e_Å": 0.2, "other_bonds_since_the_reactants": "Sc23–H131, Sc26–C129 and Sc26–H132 formed"}, {"state": "the leaving gas", "is": "a molecule of AlC₄H₁₀F", "lengths_Å": {"Al121–F98": 1.66}, "bonded_neighbours_Å": {"F98": "Al121 1.66", "Al121": "F98 1.66, C122 1.95, C136 1.95"}, "bader_charges_e": {"F98": -0.89, "Al121": 2.39}, "homo_lumo_gap_eV": {"r²SCAN+rVV10": 5.49, "HSE06-D3(BJ)": 6.04}}]}, "structures": {"about": "Positions in Å of the reacting groups and the atoms that hold them, with the vacuum along +z. The minima and saddles are r²SCAN+rVV10's. The slab is periodic in its plane, so two bonded atoms may be printed a cell apart.", "the path's end": "Sc23 9.02 1.22 16.17; Sc26 5.00 2.55 16.06; Sc27 3.80 -1.28 15.89; F70 8.61 1.47 14.03; F79 5.34 2.21 14.13; F92 10.91 0.69 15.74; F97 9.45 3.20 16.24; F98 6.88 2.03 16.91; F99 8.15 -0.61 15.90; F103 5.76 4.40 15.79; F104 3.15 3.22 15.86; F105 4.44 0.63 16.21; F113 4.87 2.88 18.04; Al121 6.52 2.56 18.71; C122 6.20 1.10 19.96; C123 5.45 -0.10 19.36; H124 5.60 1.54 20.76; H125 7.12 0.76 20.44; H126 6.03 -0.58 18.57; H127 4.49 0.21 18.94; H128 5.24 -0.87 20.11; C129 9.28 0.76 18.28; C130 9.95 1.76 19.22; H131 9.96 -0.10 18.15; H132 8.39 0.30 18.74; H133 9.29 2.60 19.48; H134 10.84 2.21 18.77; H135 10.27 1.31 20.17; C136 7.29 4.35 18.94; C137 6.39 5.56 18.66; H138 8.18 4.40 18.31; H139 7.70 4.45 19.95; H140 5.82 5.87 19.54; H141 5.60 5.36 17.92; H142 6.98 6.46 18.39"}, "notes_on_the_results": {"doubts": ["This path leaves the surface 0.76 eV above its lowest form, so its reaction energy, and any rise to its products, overstate what the exchange has to cost."]}, "run_times": ["search for a molecule's low forms with the learned potential OrbMol-v2, 2 runs (16 to 22 atoms): 86 to 101 s each on 8 vCPUs (AMD EPYC).", "search for the step's paths with the learned potential PET-MAD and D3(BJ) (142 atoms): 6,738 s on 16 vCPUs (Intel Xeon).", "r²SCAN+rVV10 relaxation, with the learned potential PET-MAD choosing the steps, 13 runs (120 to 142 atoms): 62 to 665 s each on 16 vCPUs (AMD EPYC, AMD EPYC 9755, Intel Xeon, Intel Xeon 6975P-C, Intel Xeon Platinum 8259CL).", "r²SCAN+rVV10 single point, with a search for lower electronic states, 15 runs (120 to 142 atoms): 87 to 455 s each on 16 vCPUs (AMD EPYC, AMD EPYC 9755, Intel Xeon, Intel Xeon 6975P-C).", "r²SCAN+rVV10 relaxation of a molecule in the DFT code, with the learned potential PET-MAD choosing the steps, 3 runs (16 to 22 atoms): 40 to 105 s each on 8 vCPUs (AMD EPYC, AMD EPYC 9755, Intel Xeon).", "r²SCAN+rVV10 single point of a molecule in the DFT code, with a search for lower electronic states, 5 runs (16 to 22 atoms): 48 to 114 s each on 8 vCPUs (AMD EPYC, AMD EPYC 9755, Intel Xeon).", "r²SCAN+rVV10 search for saddles and their ends in the DFT code, with the learned potential PET-MAD choosing the steps (142 atoms): 14,296 s on 16 vCPUs (AMD EPYC).", "rev-vdW-DF2 single point of a molecule in the DFT code, with a search for lower electronic states, 4 runs (16 to 22 atoms): 55 to 99 s each on 8 vCPUs (AMD EPYC, Intel Xeon).", "RPBE single point of a molecule in the DFT code, with a search for lower electronic states, 4 runs (16 to 22 atoms): 22 to 29 s each on 8 vCPUs (AMD EPYC, Intel Xeon).", "HSE06-D3(BJ) single point of a molecule in the DFT code, with a search for lower electronic states (22 atoms): 39 s on 16 vCPUs (AMD EPYC).", "ωB97M-V single point of a molecule in the DFT code, with a search for lower electronic states (22 atoms): 91 s on 16 vCPUs (AMD EPYC).", "HSE06-D3(BJ) single point of a molecule in the DFT code, with a search for lower electronic states (16 atoms): 125 s on 8 vCPUs (Intel Xeon).", "ωB97M-V single point of a molecule in the DFT code, with a search for lower electronic states (16 atoms): 188 s on 8 vCPUs (Intel Xeon).", "rev-vdW-DF2 single point, with a search for lower electronic states, 3 runs (120 to 126 atoms): 55 to 154 s each on 16 vCPUs (AMD EPYC, AMD EPYC 9755).", "RPBE single point, with a search for lower electronic states, 3 runs (120 to 126 atoms): 38 to 126 s each on 16 vCPUs (AMD EPYC, AMD EPYC 9755, Intel Xeon).", "HSE06-D3(BJ) single point, with a search for lower electronic states (120 atoms): 1,115 s on 16 vCPUs (Intel Xeon).", "ωB97M-V single point, with a search for lower electronic states (120 atoms): 3,091 s on 16 vCPUs (Intel Xeon).", "rev-vdW-DF2 single points on 3 structures in the DFT code, with a search for lower electronic states (142 atoms): 348 s on 16 vCPUs (Intel Xeon 6975P-C).", "RPBE single points on 3 structures in the DFT code, with a search for lower electronic states (142 atoms): 252 s on 16 vCPUs (Intel Xeon 6975P-C).", "HSE06-D3(BJ) single points on 3 structures in the DFT code, with a search for lower electronic states (142 atoms): 82 s on one H100.", "ωB97M-V single points on 3 structures in the DFT code, with a search for lower electronic states (142 atoms): 192 s on one H100.", "r²SCAN+rVV10 force constants by finite differences in the DFT code, 4 runs (120 to 142 atoms): 1,589 to 4,917 s each on 16 vCPUs (AMD EPYC 9755, Intel Xeon 6975P-C, Intel Xeon Platinum 8259CL).", "r²SCAN+rVV10 force constants by finite differences in the DFT code, 2 runs (16 to 22 atoms): 202 to 553 s each on 8 vCPUs (Intel Xeon).", "search for bound states with the learned potential PET-MAD and D3(BJ) (142 atoms): 501 s on 16 vCPUs (AMD EPYC).", "search for low forms with the learned potential PET-MAD and D3(BJ), 2 runs (116 to 126 atoms): 1,775 to 2,608 s each on 16 vCPUs (AMD EPYC, Intel Xeon).", "search for low forms with the learned potential PET-MAD and D3(BJ), 2 runs (116 to 120 atoms): 1,873 to 3,007 s each on 32 vCPUs (AMD EPYC).", "HSE06-D3(BJ) single point, with a search for lower electronic states, 2 runs (120 to 126 atoms): 22 to 24 s each on one H100.", "ωB97M-V single point, with a search for lower electronic states (120 atoms): 54 s on one H200.", "ωB97M-V single point, with a search for lower electronic states (126 atoms): 59 s on one H100.", "r²SCAN+rVV10 relaxation of a molecule in the DFT code, with the learned potential OrbMol-v2 choosing the steps, 2 runs (16 to 22 atoms): 45 to 56 s each on 16 vCPUs (AMD EPYC).", "HSE06-D3(BJ) single point of a molecule in the DFT code, with a search for lower electronic states, 2 runs (16 to 22 atoms): 11 to 19 s each on one H200.", "ωB97M-V single point of a molecule in the DFT code, with a search for lower electronic states, 2 runs (16 to 22 atoms): 24 to 29 s each on one H200."]}